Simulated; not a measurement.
{"formula": "BiCrSbO6", "space_group": "P4_2nm", "property": "effective masses", "method": {"name": "r²SCAN+U without spin–orbit coupling or phonons, as the bare bands' conductivity masses, averaged over each edge's carriers at 300 K", "program": "The DFT code and BoltzTraP2 26.3.1"}, "notes": ["A carrier's mass is the harmonic mean over directions.", "The distance to the next band is the least at one k-point, among the states within 0.1 eV of the edge.", "The masses are averaged over magnetic domains.", "The moments are held in their order, which a real crystal may have lost at 300 K. Another order, even of nearly the same energy, can halve or double a heavy mass.", "These masses can depend strongly on the U, and with the same U two codes differed by a quarter in one of our tests. Real carriers in such a crystal may hop as small polarons, which are left out.", "The remaining notes are on the crystal's structure and ground state.", "A non-collinear magnetic order, of which none was calculated, may be lower.", "In our tests on oxides, the gap in r²SCAN with a U missed measured ones by 0.5 eV on average, and was about as often too wide as too narrow.", "r²SCAN+U can choose the wrong magnetic order, or give one to a crystal that really has none."], "caution": "Some of these results are doubtful; see the notes after them.", "values": {"electron_mass_mₑ": 0.62, "electron_masses_by_direction_mₑ": {"in the ab plane": 0.48, "along c": 1.5}, "electron_density_of_states_mass_mₑ": 1.3, "effective_density_of_conduction_states_at_300_K_per_cm3": 3.6e+19, "distance_to_the_next_conduction_band_of_its_spin_eV": 0.25, "hole_mass_mₑ": 3.0, "hole_masses_by_direction_mₑ": {"in the ab plane": 2.7, "along c": 4.1}, "hole_density_of_states_mass_mₑ": 8.8, "effective_density_of_valence_states_at_300_K_per_cm3": 6.6e+20, "distance_to_the_next_valence_band_of_its_spin_eV": 0.0}, "structure": {"cell": {"a": 4.777, "c": 9.63}, "sites": [["Bi", "2a", 0, 0, 0], ["Cr", "2a", 0, 0, 0.3305], ["Sb", "2a", 0, 0, 0.6674], ["O", "4c", 0.1752, 0.1752, 0.5001], ["O", "4c", 0.2032, 0.2032, 0.8174], ["O", "4c", 0.2028, 0.2028, 0.1816]], "relaxed_in": "r²SCAN+U (U = 1 eV on Cr)", "starting_structure": "a calculated one from the Alexandria database"}, "ground_state": {"method": "r²SCAN+U", "program": "dft", "energy_above_hull_meV_per_atom": 121, "magnetic_order": "antiferromagnetic"}, "notes_on_the_results": {"notes": ["The gap of these bands, 0.26 eV, is well under HSE06's, 0.83, but HSE06 can overstate the gaps of such compounds, so either may be the nearer.", "The real crystal may be a metal, without these band edges.", "The magnetic cell is twice as large as the crystal's primitive cell. That folds the bands, so the next band can be the same one, brought from another wavevector.", "The remaining notes are on the crystal's structure and ground state.", "The ground state's band edges weren't searched for again with spin–orbit coupling, so its gap with that may be too wide."], "on_the_method": {"known_error": "We have no test on magnets or on bands as narrow as its holes', whose masses depend strongly on the functional and the U, and whose real carriers often hop as small polarons."}}, "run_times": {"this_property": ["r²SCAN+U single point with band energies, 7 runs (36 atoms, 216 k-points, spin-polarised): from 2.2 min (bands at 2 k-points) to 8.1 min (bands at 320 k-points) on 16 vCPUs (AMD EPYC), summing to 36 min.", "BoltzTraP2, band interpolation and Boltzmann transport (36 atoms, 8 bands, 785 irreducible k-points): 24 s on 4 vCPUs (AMD EPYC).", "Together these used 9.5 vCPU-hours."]}}